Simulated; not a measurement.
{"formula": "GaTeBr", "space_group": "Cmc2_1", "property": "band gap", "method": {"name": "HSE06, without phonons or spin–orbit coupling, but for the values that name the coupling", "program": "dft", "known_error": "In our tests on 150 semiconductors to which it gave 1 to 4 eV, HSE06 missed the measured gap by 0.3 eV on average, and was up to about 1 eV too narrow in ionic ones."}, "notes": ["HSE06's band edges were sought on its k-mesh, at points where the ground state's bands lie at or near their edges, and where its own levels pointed to a narrower gap. So a place that symmetry doesn't fix is usually taken from those bands, and is only rough.", "The change that spin–orbit coupling makes to the gap is from HSE06 made self-consistent with it.", "In our tests on 16 gaps under 4 eV, HSE06 with the coupling was 0.2 eV narrower than measured on average, and it can be 1 eV narrower in an ionic crystal.", "Coordinates of k are in the reciprocal axes of the conventional cell."], "values": {"band_gap_eV": 2.92, "gap_type": "indirect", "valence_top_at": "Γ", "conduction_bottom_at": "near k = (0, 0.02, 0.38)", "least_direct_gap_eV": 3.01, "least_direct_gap_at": "Γ", "band_gap_with_spin_orbit_eV": 2.67, "least_direct_gap_with_spin_orbit_eV": 2.73}, "structure": {"cell": {"a": 4.091, "b": 15.188, "c": 5.965}, "sites": [["Ga", "4a", 0, 0.1909, 0], ["Te", "4a", 0, 0.3391, 0.2284], ["Br", "4a", 0, 0.0721, 0.2481]], "relaxed_in": "r²SCAN+rVV10", "starting_structure": "a calculated one from the Open Quantum Materials Database"}, "ground_state": {"method": "r²SCAN+rVV10", "program": "dft", "energy_above_hull_meV_per_atom": 0, "band_gap_eV": 2.42, "band_gap_with_spin_orbit_eV": 2.2, "magnetic_order": "none"}, "run_times": {"this_property": ["HSE06 single point with band energies, 2 runs (6 atoms, bands at 3 k-points): 16 s (36 k-points) and 17 s (48 k-points) on 16 vCPUs (AMD EPYC).", "HSE06+SOC single point with band energies (6 atoms, 36 k-points, bands at 3 k-points): 92 s on 16 vCPUs (AMD EPYC).", "Together these used 33 vCPU-minutes."]}}